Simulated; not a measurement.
{"formula": "TiIrGe", "space_group": "Ima2", "property": "Bader charges", "method": {"name": "r²SCAN, with Bader's analysis of the density", "program": "our DFT code", "known_error": "In our tests on over 100 crystals, our DFT code's and VASP's mean charges of an element differed by 0.01 e in the median, and by about 0.3 e at most, in perchlorates, where our DFT code's match a calculation with all the electrons."}, "notes": ["Sites are numbered by element in the order of the structure's list, and are given only where an element's atoms differ by 0.05 e or more.", "A Bader charge is not an oxidation state: in a salt it's usually smaller, and in an alloy it also counts how the atoms share the space.", "Our own script averages the atoms' charges, and gives any maximum of the density on a bond between two like atoms of a non-metal or metalloid to those atoms.", "Electrons between the atoms, as in an electride, count as an atom's unless the density has a maximum there.", "The values leave out spin–orbit coupling.", "The remaining notes are on the crystal's structure and ground state.", "r²SCAN can give a metal moments that are too large, or that the real one lacks, and can choose the wrong order."], "caution": "The crystal's structure or ground state is in some doubt; see the notes after the results.", "structure": {"cell": {"a": 7.398, "b": 11.243, "c": 6.534}, "sites": [["Ti", "4b", 0.25, 0.0004, 0], ["Ti", "4b", 0.25, 0.1958, 0.3731], ["Ti", "4b", 0.25, 0.7263, 0.8429], ["Ir", "4a", 0, 0, 0.3231], ["Ir", "8c", 0.0464, 0.1239, 0.703], ["Ge", "4b", 0.25, 0.5427, 0.0795], ["Ge", "8c", 0.0033, 0.1676, 0.0746]], "relaxed_in": "r²SCAN", "starting_structure": "a calculated one from the Materials Project"}, "values": {"mean_charges_e": {"Ti": 1.47, "Ir": -1.14, "Ge": -0.33}, "charges_of_unlike_sites_e": {"Ti1": 1.48, "Ti2": 1.54, "Ti3": 1.39, "Ge1": 0.15, "Ge2": -0.57}, "mean_basin_volumes_Å3": {"Ti": 10.0, "Ir": 19.8, "Ge": 15.5}}, "ground_state": {"method": "r²SCAN", "program": "our DFT code", "energy_above_hull_meV_per_atom": 7, "magnetic_order": "ferromagnetic", "kind_of_order_is_decided_in_this_method": false}, "notes_on_the_results": {"notes": ["The remaining notes are on the crystal's structure and ground state.", "The crystal lies 7 meV per atom above another structure of this formula, one from the Materials Project in space group Pnma.", "The magnetic order is undecided, since the lowest states are too close to rank with confidence."]}, "run_times": {"this_property": ["Our DFT code, r²SCAN single point with Bader charges (18 atoms, 384 k-points, spin-polarised): 2.5 min on 16 vCPUs (AMD EPYC)."]}}